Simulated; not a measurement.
{"formula": "Mg2Zn15Al2", "space_group": "R-3m", "property": "electric field gradients and quadrupole couplings", "method": {"name": "r²SCAN", "program": "dft", "known_error": "In our tests on 74 crystals, 83 quadrupole couplings of various elements lay typically 10% from the measured ones, and within 25% four times in five, though small ones can be far off."}, "notes": ["The gradients are for atoms at rest. Vzz is the tensor's principal value of largest size. A coupling is the size of eQVzz/h, for the isotope's tabulated quadrupole moment Q (Stone, IAEA, INDC(NDS)-0833, 2021). A site's number counts its element's sites in the structure's order."], "caution": "Some of these results are doubtful; see the notes after them.", "structure": {"cell": {"a": 8.81, "c": 13.121}, "sites": [["Mg", "6c", 0, 0, 0.3665], ["Zn", "9d", 0.5, 0, 0.5], ["Zn", "18f", 0.3139, 0, 0], ["Zn", "18h", 0.1647, 0.8353, 0.4907], ["Al", "6c", 0, 0, 0.0991]], "relaxed_in": "r²SCAN", "starting_structure": "a calculated one from the Alexandria database"}, "values": {"sites": {"Mg": {"Vzz_1e21_V_per_m2": 0.86, "asymmetry": 0.0, "isotope": "25Mg", "quadrupole_coupling_size_MHz": 4.13, "highest_NQR_line_MHz": 1.24}, "Zn1": {"Vzz_1e21_V_per_m2": 1.12, "asymmetry": 0.63, "isotope": "67Zn", "quadrupole_coupling_size_MHz": 3.31, "highest_NQR_line_MHz": 0.93}, "Zn2": {"Vzz_1e21_V_per_m2": 2.33, "asymmetry": 0.36, "isotope": "67Zn", "quadrupole_coupling_size_MHz": 6.86, "highest_NQR_line_MHz": 2.01}, "Zn3": {"Vzz_1e21_V_per_m2": 1.67, "asymmetry": 0.72, "isotope": "67Zn", "quadrupole_coupling_size_MHz": 4.92, "highest_NQR_line_MHz": 1.36}, "Al": {"Vzz_1e21_V_per_m2": -1.83, "asymmetry": 0.0, "Vzz_axis": "along c (towards a neighbouring Al)", "isotope": "27Al", "quadrupole_coupling_size_MHz": 6.5, "highest_NQR_line_MHz": 1.95}}}, "ground_state": {"method": "r²SCAN", "program": "dft", "energy_above_hull_meV_per_atom": 42, "magnetic_order": "none"}, "notes_on_the_results": {"notes": ["By Löwdin's projections, Al's p orbital along the axis of Vzz holds 1.09 electrons, and the two across it 1.12 each on average. These counts move charge from anions to cations, so they compare only between sites with like neighbours, and to about 0.03 electron. In our tests an imbalance of under 0.2 electron followed the gradient poorly.", "At Mg, Zn1, Zn2 and Zn3, a coarser mesh of k-points may change the gradient by up to a quarter, or by 0.04 × 10²¹ V/m² where it is small."]}, "run_times": {"this_property": ["r²SCAN single point with electric field gradients, 2 runs (19 atoms): 13 s (400 k-points) and 19 s (704 k-points) on 16 vCPUs (AMD EPYC).", "r²SCAN single point (19 atoms, 400 k-points): 24 s on 16 vCPUs (AMD EPYC).", "Together these used 15 vCPU-minutes."]}}